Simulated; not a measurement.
{"material": "amorphous SiO₂/largely crystalline HfO₂ with an oxide layer of 50% Al and 50% Dy, at 3.6×10¹⁴ cations/cm²", "family": "thinner and thicker dipole layers between amorphous silica and largely crystalline hafnia", "design": {"dopant": "Al", "codopant": "Dy", "share": 50, "cations": 4}, "added_cations_1e14_per_cm2": {"Al": 1.81, "Dy": 1.81}, "method": "Learned potentials made this structure. NEP89 quenched the two films, and PET-MAD relaxed them, and then, with every mass set to 25 u, melted the middle of the stack at 5000 K, held it at 3200 K for 4.5 ps, cooled it to 1400 K in 9 ps and then to 100 K, and relaxed it. r²SCAN in our DFT code at 500 eV (PAW, Γ point, dipole correction) then relaxed it for up to 12 steps, towards 0.12 eV/Å. Atoms tagged 0 stayed where the potentials put them, and those tagged 2 moved as one body. The undoped stacks' and crystalline oxides' values were calculated beforehand in our DFT code, with the same PAW files. A threshold shift is the vacuum step of a blank, which is the same stack with a layer of HfO₂, less this stack's. The learned potential is poor for open 4f shells, so it melted Y in place of Dy, and only the DFT relaxation tells the two apart. There Dy is trivalent, with its 4f electrons held in the core, so their levels are left out of the gap. The blank's layer has as many cations as this one. What HSE06 adds to the blank is taken from a blank with eight. No cell was tested for whether bonds still join the silica to the hafnia.", "check_against_measurements": "At this dose the method failed its check. With La, Al and Y, mean shifts from the blank were 0.165 V off, where predicting no shift gives 0.166, though the three came out in the measured order. From the stack with no layer, which wasn't the check's zero, they were 0.05 V off. The measured values were interpolated or scaled from other doses, and the other elements and quantities are unchecked at this one. Measured with Al alone, in other stacks: +40 mV for each 10¹⁴/cm² (Suarez-Segovia et al., IEEE Electron Device Letters), and +0.12 V for 0.56 nm of its oxide (Zheng et al., IEEE Transactions on Electron Devices, 2022). Measured with Dy alone, in other stacks: about −0.25 V from a 1 nm cap, of which an unknown share reached the interface (Van Elshocht et al., Journal of Vacuum Science and Technology B 27, 209, 2009).", "limits": "There is no silicon channel, gate metal or fixed charge, and the layer was put at the interface by hand. The potentials have no explicit long-range electrostatics. PET-MAD's energies favour large dipoles more than r²SCAN's do, so it probably exaggerates differences between layers. The slab's free faces can set its gap. The melt's height is fixed by an assumed volume for each oxide, which the added thickness mostly repeats.", "note": "This is one small glass. Its step scatters from glass to glass by 0.6 to 1.2 V, depending on the layer, so only the mean of many is a prediction. A state's shares are as our DFT code divides it among the atoms, and another division would give other shares.", "caution": "Some of these results are doubtful; see the notes after them.", "zero_of_the_shifts": "The blank only adds HfO₂ to HfO₂, which should shift nothing, yet its vacuum step lies 0.21 ± 0.05 V from that of the stack with no layer, for an unknown cause. So the zero of these shifts is unsure by about that much, and those from the blank were mostly more negative than the measured ones. This layer's mean shift is negative from the blank and positive from the stack with no layer, so the calculation doesn't show which way it moves a threshold.", "threshold_shift_of_all_cells_V": {"mean": -0.112, "standard_error": 0.088, "cells": 124, "mean_from_the_stack_with_no_layer": 0.103}, "r2SCAN": {"vacuum_step_hafnia_less_silica_eV": -1.208, "slab_gap_eV": 4.03, "highest_filled_state_shares": {"Si": 0.01, "O": 0.95, "Hf": 0.03, "Al": 0.01, "Dy": 0.01}, "lowest_empty_state_shares": {"Si": 0.0, "O": 0.38, "Hf": 0.61, "Al": 0.0, "Dy": 0.0}, "threshold_shift_V": -0.194, "largest_force_left_eV_per_angstrom": 0.112, "dopants": {"Al": {"effective_coordination_number": 4.36, "oxygen_bond_angstrom": 1.807, "share_of_its_oxygens_on_Si": 0.56, "share_of_its_oxygens_on_Hf": 0.44}, "Dy": {"effective_coordination_number": 5.3, "oxygen_bond_angstrom": 2.246, "share_of_its_oxygens_on_Si": 0.2, "share_of_its_oxygens_on_Hf": 0.8}}, "Si_O_Si_bridges": 43, "oxygens_on_one_Si": 10, "O_O_bonds": 0}, "structure_from_the_learned_potentials": {"cell_angstrom": [10.5, 10.5, 28.0], "elements": "Si O O Si Si Si Si O O Si Si O Si O O O O O O Si O O Si O O O O Si O Si O Si O O O O O O Si O O O Si O Si O Si Si O Si O Si Si O O Si O O O O O O O Si O Si O O O O O O O O O Hf Hf Hf O O O Hf O Hf O Hf O Hf Hf Hf O O O Hf O O Hf Hf O O Hf Hf O O O Hf O O Hf O O Hf O O O O O Hf Hf O O Hf O O Hf O O Hf Hf O O O O O O O O O O O Hf O O O O Al O O Dy O O Al Dy O", "tags": "0001100000110101011101100110010111110111010011111000110111100100101010101212122222122221221121121121212111221112112121221122122221112112112111221111111111", "positions_angstrom": [[0.76, 0.581, 6.177], [4.452, 4.374, 8.343], [8.65, 3.185, 7.066], [3.583, 3.887, 12.544], [9.784, 3.634, 10.666], [4.683, 7.5, 6.876], [5.706, 1.906, 6.269], [0.191, 9.733, 6.884], [2.17, 0.05, 5.524], [8.631, 1.666, 6.477], [6.399, 6.922, 10.827], [4.919, 6.595, 10.323], [9.533, 9.768, 8.026], [2.64, 7.585, 16.19], [4.379, 6.017, 6.263], [0.443, 4.417, 11.458], [1.183, 1.844, 7.102], [0.329, 0.149, 11.904], [4.459, 5.022, 13.199], [6.746, 1.613, 13.605], [5.341, 3.475, 6.005], [5.695, 10.084, 9.574], [7.498, 4.47, 12.687], [3.704, 10.429, 7.779], [3.813, 7.754, 8.232], [3.544, 10.339, 14.887], [1.844, 6.352, 12.501], [9.352, 4.511, 7.67], [2.787, 3.875, 6.366], [1.051, 5.003, 12.83], [4.206, 8.718, 5.886], [9.29, 5.902, 14.881], [10.258, 10.049, 9.444], [8.496, 3.945, 11.594], [10.496, 5.24, 14.017], [3.023, 0.186, 12.091], [7.197, 1.58, 5.726], [6.526, 8.306, 11.627], [3.193, 4.39, 9.426], [6.665, 5.76, 12.005], [8.646, 0.603, 7.719], [3.572, 4.035, 10.933], [1.56, 3.396, 7.313], [2.054, 3.38, 8.859], [3.528, 7.167, 9.718], [1.309, 0.832, 14.162], [2.638, 7.746, 12.521], [1.605, 10.424, 12.859], [2.955, 8.086, 10.932], [7.62, 7.162, 8.025], [9.89, 1.242, 5.484], [4.726, 0.668, 8.809], [4.257, 1.155, 11.769], [4.129, 2.395, 12.774], [8.622, 8.436, 8.022], [9.784, 0.454, 10.717], [7.376, 6.777, 9.578], [4.169, 1.455, 10.161], [3.96, 7.686, 13.495], [9.582, 4.357, 9.266], [0.354, 4.46, 7.034], [8.267, 0.065, 11.006], [4.675, 0.869, 5.55], [4.265, 4.461, 6.718], [5.849, 0.683, 12.26], [3.661, 10.243, 6.154], [2.566, 5.891, 9.462], [8.454, 5.859, 7.441], [2.13, 3.885, 13.263], [5.608, 1.663, 7.886], [9.953, 2.059, 10.448], [6.298, 7.531, 7.138], [2.269, 4.529, 17.929], [6.419, 1.477, 22.514], [3.841, 2.052, 16.568], [4.98, 1.476, 20.988], [5.804, 1.234, 17.054], [10.236, 4.971, 20.984], [6.093, 10.224, 20.701], [8.863, 4.97, 22.452], [3.567, 6.731, 20.509], [10.231, 1.475, 20.985], [9.235, 5.415, 16.386], [4.978, 8.477, 20.994], [3.565, 10.229, 20.506], [7.566, 10.224, 22.086], [8.825, 3.215, 20.501], [6.002, 5.809, 17.482], [7.569, 6.723, 22.086], [7.569, 3.22, 22.084], [0.726, 6.729, 17.774], [4.696, 1.428, 18.931], [3.607, 8.481, 22.466], [2.791, 6.715, 18.182], [6.097, 3.346, 17.483], [8.819, 6.725, 20.502], [3.012, 0.058, 18.466], [8.786, 0.002, 18.346], [1.167, 8.476, 22.513], [2.17, 1.962, 18.675], [2.316, 6.725, 22.091], [8.05, 3.276, 18.448], [6.102, 3.224, 20.693], [9.647, 8.602, 18.645], [7.963, 5.357, 13.995], [3.822, 3.232, 18.291], [0.852, 3.223, 20.693], [6.424, 4.972, 22.514], [0.71, 3.096, 17.852], [10.083, 1.473, 18.873], [1.191, 2.467, 16.044], [2.318, 3.223, 22.087], [9.306, 7.545, 14.936], [7.156, 10.098, 17.078], [0.845, 6.725, 20.7], [1.809, 0.017, 16.855], [0.843, 10.226, 20.7], [9.261, 6.436, 18.205], [2.314, 10.226, 22.09], [8.859, 8.475, 22.457], [2.338, 8.633, 18.68], [4.193, 8.765, 15.733], [3.609, 1.476, 22.462], [3.574, 3.222, 20.505], [5.56, 6.486, 13.844], [6.094, 6.726, 20.703], [1.172, 4.973, 22.513], [10.23, 8.476, 20.986], [4.985, 4.973, 20.99], [7.549, 5.229, 18.657], [4.566, 10.006, 17.306], [4.701, 7.322, 17.636], [8.815, 10.226, 20.499], [4.643, 5.061, 18.855], [7.332, 1.409, 18.669], [6.419, 8.474, 22.516], [8.291, 1.212, 13.67], [6.114, 8.308, 14.87], [1.166, 1.479, 22.515], [9.165, 2.712, 16.889], [7.815, 8.691, 15.842], [10.022, 4.597, 18.852], [3.612, 4.974, 22.458], [8.859, 1.47, 22.459], [6.633, 3.204, 13.163], [2.503, 1.167, 15.614], [6.107, 1.322, 15.041], [5.596, 5.67, 15.562], [0.776, 8.645, 16.736], [1.638, 8.83, 13.178], [7.568, 7.322, 17.205], [6.67, 9.978, 11.024], [9.865, 1.495, 15.172], [9.51, 10.072, 16.289]]}, "structure_after_r2SCAN": {"cell_angstrom": [10.5, 10.5, 28.0], "elements": "Si O O Si Si Si Si O O Si Si O Si O O O O O O Si O O Si O O O O Si O Si O Si O O O O O O Si O O O Si O Si O Si Si O Si O Si Si O O Si O O O O O O O Si O Si O O O O O O O O O Hf Hf Hf O O O Hf O Hf O Hf O Hf Hf Hf O O O Hf O O Hf Hf O O Hf Hf O O O Hf O O Hf O O Hf O O O O O Hf Hf O O Hf O O Hf O O Hf Hf O O O O O O O O O O O Hf O O O O Al O O Dy O O Al Dy O", "tags": "0001100000110101011101100110010111110111010011111000110111100100101010101212122222122221221121121121212111221112112121221122122221112112112111221111111111", "positions_angstrom": [[0.76, 0.581, 6.177], [4.452, 4.374, 8.343], [8.65, 3.185, 7.066], [3.508, 3.856, 12.53], [9.73, 3.567, 10.635], [4.683, 7.5, 6.876], [5.706, 1.906, 6.269], [0.191, 9.733, 6.884], [2.17, 0.05, 5.524], [8.631, 1.666, 6.477], [6.31, 6.888, 10.767], [4.825, 6.584, 10.293], [9.533, 9.768, 8.026], [2.415, 7.536, 15.964], [4.379, 6.017, 6.263], [0.433, 4.234, 11.456], [1.183, 1.844, 7.102], [0.175, 0.075, 11.873], [4.429, 4.979, 13.126], [6.63, 1.568, 13.478], [5.341, 3.475, 6.005], [5.632, 10.042, 9.563], [7.371, 4.42, 12.57], [3.704, 10.429, 7.779], [3.813, 7.754, 8.232], [3.376, 10.306, 14.681], [1.646, 6.334, 12.415], [9.352, 4.511, 7.67], [2.787, 3.875, 6.366], [0.952, 4.946, 12.806], [4.206, 8.718, 5.886], [9.106, 5.852, 14.768], [10.259, 10.015, 9.432], [8.453, 3.902, 11.562], [10.316, 5.166, 13.924], [2.887, 0.158, 11.919], [7.197, 1.58, 5.726], [6.419, 8.237, 11.636], [3.179, 4.393, 9.412], [6.557, 5.664, 11.838], [8.646, 0.603, 7.719], [3.515, 4.032, 10.923], [1.56, 3.396, 7.313], [2.054, 3.38, 8.859], [3.444, 7.159, 9.681], [1.194, 0.886, 13.979], [2.479, 7.702, 12.445], [1.508, 10.395, 12.751], [2.817, 8.062, 10.87], [7.62, 7.162, 8.025], [9.89, 1.242, 5.484], [4.726, 0.668, 8.809], [4.143, 1.127, 11.707], [3.99, 2.335, 12.745], [8.622, 8.436, 8.022], [9.678, 0.396, 10.672], [7.331, 6.788, 9.559], [4.146, 1.484, 10.115], [3.81, 7.619, 13.388], [9.582, 4.357, 9.266], [0.354, 4.46, 7.034], [8.172, -0.054, 10.904], [4.675, 0.869, 5.55], [4.265, 4.461, 6.718], [5.727, 0.632, 12.195], [3.661, 10.243, 6.154], [2.51, 5.875, 9.396], [8.454, 5.859, 7.441], [2.089, 3.925, 13.309], [5.608, 1.663, 7.886], [9.819, 1.993, 10.376], [6.298, 7.531, 7.138], [2.023, 4.489, 17.712], [6.133, 1.434, 22.281], [3.654, 2.033, 16.334], [4.695, 1.433, 20.755], [5.59, 1.175, 16.897], [9.95, 4.928, 20.751], [5.807, 10.182, 20.468], [8.578, 4.927, 22.219], [3.281, 6.688, 20.276], [9.945, 1.432, 20.752], [8.949, 5.313, 16.243], [4.692, 8.434, 20.761], [3.279, 10.186, 20.273], [7.28, 10.181, 21.853], [8.539, 3.173, 20.268], [5.775, 5.816, 17.332], [7.283, 6.681, 21.853], [7.284, 3.178, 21.851], [0.474, 6.662, 17.523], [4.434, 1.391, 18.708], [3.322, 8.438, 22.233], [2.531, 6.667, 17.946], [5.858, 3.31, 17.288], [8.533, 6.683, 20.268], [2.742, 0.014, 18.238], [8.546, -0.039, 18.147], [0.881, 8.433, 22.28], [1.932, 1.923, 18.436], [2.03, 6.683, 21.858], [7.81, 3.257, 18.206], [5.816, 3.181, 20.46], [9.426, 8.558, 18.446], [7.776, 5.369, 13.854], [3.585, 3.201, 18.055], [0.567, 3.18, 20.46], [6.139, 4.929, 22.281], [0.472, 3.065, 17.652], [9.842, 1.424, 18.649], [0.999, 2.458, 15.864], [2.032, 3.18, 21.854], [9.159, 7.49, 14.851], [6.906, 9.995, 16.958], [0.559, 6.682, 20.467], [1.581, -0.015, 16.598], [0.557, 10.184, 20.467], [9.024, 6.414, 18.021], [2.028, 10.184, 21.857], [8.574, 8.433, 22.223], [2.039, 8.593, 18.425], [3.984, 8.72, 15.538], [3.323, 1.433, 22.229], [3.288, 3.179, 20.272], [5.482, 6.492, 13.687], [5.808, 6.684, 20.469], [0.886, 4.93, 22.28], [9.944, 8.433, 20.753], [4.699, 4.93, 20.756], [7.302, 5.195, 18.484], [4.318, 9.97, 17.112], [4.455, 7.321, 17.471], [8.53, 10.183, 20.266], [4.377, 5.033, 18.633], [7.101, 1.387, 18.453], [6.134, 8.432, 22.283], [8.172, 1.177, 13.471], [5.936, 8.335, 14.692], [0.881, 1.436, 22.282], [8.945, 2.651, 16.661], [7.618, 8.669, 15.677], [9.768, 4.555, 18.642], [3.327, 4.932, 22.225], [8.573, 1.428, 22.226], [6.506, 3.152, 13.022], [2.336, 1.161, 15.414], [6.0, 1.266, 14.904], [5.445, 5.721, 15.413], [0.544, 8.59, 16.513], [1.514, 8.81, 13.113], [7.35, 7.294, 17.026], [6.57, 9.91, 11.019], [9.714, 1.415, 15.01], [9.268, 10.031, 16.096]]}, "notes_on_the_results": {"known_limit": "Where our DFT code holds a lanthanide's 4f shell in the core, it uses pslibrary's PAW files with an added f projector. That projector was set by agreement with VASP, so a repeat in VASP isn't wholly independent. "}, "run_times": ["melt and quench of 2 cells with the learned potential PET-MAD, 64 runs (154 atoms): 1,965 to 4,939 s each on 4 vCPUs (AMD EPYC, Intel Xeon).", "r²SCAN relaxation in our DFT code, 126 runs (154 atoms): 100 to 594 s each on 16 vCPUs (AMD EPYC, Intel Xeon).", "HSE06 single point in our DFT code, 4 runs (154 atoms): 413 to 609 s each on 16 vCPUs (AMD EPYC)."]}